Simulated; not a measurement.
{"reaction": "[Ge(C₂O₄)(OH)₃(H₂O)]⁻ + C₂H₂O₄ ⇌ [Ge(C₂O₄)₂(OH)(H₂O)]⁻ + 2 H₂O", "what": "Exchange of hydroxide, oxide or water for C₂H₂O₄, to give Ge(IV) with 2 × oxalate, at a net charge of −1", "ligand": {"name": "oxalate", "as_a_neutral_molecule": "C₂H₂O₄", "SMILES_without_its_movable_protons,_and_with_its_donors_numbered": "[O-:1]C(=[O:2])C([O-:3])=[O:4]"}, "about": "An equilibrium in water at 25 °C and infinite dilution, of the sort that decides what wet etches, cleans and polishes dissolve and keep in solution. A complex here has one central atom, and is given in its lowest form found, with whatever number of bound waters that has. Ions and ligands are crossed to fill series, so many of these species would really precipitate, polymerise or react further, or form too slowly to be seen, and none of that is considered.", "series": ["Exchange of hydroxide, oxide or water for C₂H₂O₄, to give M(IV) with 2 × oxalate, at a net charge of −1", "Exchange of hydroxide, oxide or water for L, with a charge of 0, to give Ge(IV) with 2 × L, at a net charge of −1", "Exchange of hydroxide, oxide or water for C₂H₂O₄, to give Ge(IV) with n × oxalate, at a net charge of −1", "Exchange of hydroxide, oxide or water for C₂H₂O₄, to give Ge(IV) with 2 × oxalate, at a net charge of q"], "method": {"solvent": "There are two models of the water, both inside a continuum. The fuller one gives each solute 12 explicit outer waters, beyond any that are bound to its centre. The other has no outer waters. The continuum has no hydrogen bonds, and hydrates small or highly charged ions too weakly, so without outer waters a reaction that neutralises charge is often too favourable by many powers of ten.", "structures": "The learned potential OrbMol-v2, with a cheap continuum and corrections from DFT, searched the number of bound waters, the donors, the protons' places, the shape and the conformation. The lowest forms were then relaxed in B3LYP-D4 by PySCF, in C-PCM water with SMD's radii, with def2-SVP on H to F, def2-TZVP on heavier atoms (less the main groups' f functions), and diffuse functions on N, chalcogens and halogens. They were ranked by their free energy in ωB97M-V, the main method, less 8 kJ/mol for each bound water, which is our estimate of its gain from outer waters. The lowest was given outer waters, as were any close second and any likely form with one or two more bound waters, which may last only among outer ones. The lowest of those was then taken, by that method and the potential's vibrations, or by DFT's own where those were in doubt. It's used in every method. The model with no outer waters uses the form from which that cluster was begun, which needn't be its own lowest. Except under its clusters, a species is described below as it is with no outer waters.", "outer_waters": "The learned potential searched about 250 arrangements of the outer waters on that form, and B3LYP-D4 relaxed the whole of the likeliest cluster in which the solute keeps its protons and ligands. Its vibrations are from one-sided differences of DFT's forces, less the potential's estimate of their anharmonic error. A solute X has the chemical potential of X(H₂O)₁₂, less that of (H₂O)₁₂ at a twelfth of the liquid's concentration. One minimum so stands for the liquid's many arrangements. Bound waters may come off as it relaxes, which leaves more than 12 outer ones, and those further ones are subtracted at water's own chemical potential. The solute's conformation isn't searched again among the waters, so it may keep an inner hydrogen bond that they would really open. A free ligand, or an ion with only water's ligands, usually has the mean of two or three independent searches. Any CCSD(T) value with outer waters is ωB97M-V's, plus what CCSD(T) changes in the reaction without them, in which each proton is for this counted as H₃O⁺ less H₂O. There is none if a species has another form among the waters.", "free_energies": "All methods share the terms for nuclear motion: a rigid rotor with B3LYP-D4's unscaled harmonic vibrations, from differences of its forces, with Grimme's free-rotor entropy for modes under about 100 cm⁻¹. Small imaginary wavenumbers, which waters' nearly free turns often give, count as real. The terms include the spin's multiplicity and the symmetry number, which for a complex and its clusters is that of its donors on the nearest ideal polyhedron, halved if it's chiral and its ligand isn't. A linear complex has the whole molecule's, if that is larger. Other forms, conformers and orbital degeneracy aren't counted. Solutes are at 1 mol/L, and water is the pure liquid.", "energies": "Final energies are single points by PySCF, in the def2-TZVPD basis with density fitting, in SMD's continuum of water at 25 °C, with SMD18's radii for Br and I and at least 2 Å for each metal. Elements past Kr have def2's scalar-relativistic core potentials, and there is no other relativity, no spin–orbit coupling and no counterpoise correction. The second continuum is C-PCM, with 1.2 times the van der Waals radii (1.32 Å for H, and at least 2.4 Å for metals) and no surface tensions. The values in a vacuum are on the same structures. There most ions with two or more negative charges don't bind their last electrons, which only the basis holds in. CCSD(T) is a composite estimate of its basis limit in a vacuum, with ωB97M-V's solvation energy added: Hartree–Fock in quadruple zeta, MP2's correlation extrapolated from triple and quadruple zeta (both by PySCF), and Psi4's DLPNO-CCSD(T) less its local MP2 in triple zeta, with its normal cut-offs, but for a tight one on pairs and looser ones on triples. The bases are jun-cc-pV(n+d)Z for H, B to F and Al to Cl, cc-pwCVnZ for the d block, and aug-cc-pwCVnZ less its highest diffuse shell for the heavier p block, with core potentials from Cu on. The d block's outer cores and the heavier p block's d shells are correlated, and other cores are frozen. On 14 small reactions of ours, the local approximation was 0.014 eV (0.6% of their mean size) from canonical CCSD(T) on average, and at most 0.04 eV (3%), and bound every complex a little too weakly.", "water": "With outer waters, a water molecule's chemical potential is the step from (H₂O)₁₂ to (H₂O)₁₃, by the means of about 16 searches of each. Without them, it's that of one molecule in the continuum, at 55.34 mol/L.", "properties": "Charges, spins and Wiberg's bond orders are of ωB97M-V's orbitals in SMD, in intrinsic atomic orbitals that are built on the free atoms' Hartree–Fock orbitals. The frontier levels are that calculation's too, where the lowest empty one is often a diffuse state, and the dipole is about the centre of mass.", "tests": "Of 464 species that were searched again with twice the starts, 13 came out over 14 kJ/mol lower with outer waters, which is 2.5 powers of ten in a constant, and 13 as much higher. The largest fall was 25 kJ/mol. Of 925 searches of outer waters on ions that had several, 1 ended over 25 kJ/mol above their middle one, or the lower of two. Such a stray is left out, but wouldn't be noticed in a complex with a ligand, which nearly always has only one. In 189 reactions with no outer waters, ωB97M-V/def2-QZVPPD was 2.9 kJ/mol from the main method on average (4.2% of their free energies' mean size). In 189 reactions with no outer waters, ωB97M-V by Psi4 was 0.9 kJ/mol from the main method on average (1.3% of their free energies' mean size).", "runs": "The runs below include those on rival forms, whose warnings needn't apply to the forms that are used."}, "results": [{"model": "with 12 outer waters", "equation": "[Ge(C₂O₄)(OH)₃(H₂O)]⁻ + C₂H₂O₄ ⇌ [Ge(C₂O₄)₂(OH)(H₂O)]⁻ + 2 H₂O", "known_error": "We found too few measured constants of this sort to check it. As a rough guide, this is the check of our binding constants. Against 553 binding constants that were measured, or follow from measured constants, ωB97M-V's values with 12 outer waters were 2.5 powers of ten off on average (50% of their mean size), with a mean error of +1.8.", "scatter": "Independent searches of one solute's outer waters scatter by about 6 kJ/mol, which here is a standard deviation of about 1.5 in the value.", "log₁₀ K of exchange": {"ωB97M-V": 5.1, "PBE0-D3(BJ)": 6.3, "r²SCAN-D4": 3.8, "CCSD(T)": 5.7}, "agreement": "The 4 methods agree in sign, and span 2.5, or 49% of ωB97M-V's value. They share the structures and the model of the water, whose errors aren't in that spread."}, {"model": "with no outer waters", "equation": "[Ge(C₂O₄)(OH)₃(H₂O)]⁻ + C₂H₂O₄ ⇌ [Ge(C₂O₄)₂(OH)(H₂O)]⁻ + 2 H₂O", "known_error": "We found too few measured constants of this sort to check it. As a rough guide, this is the check of our binding constants. Against 553 binding constants that were measured, or follow from measured constants, ωB97M-V's values with no outer waters were 9.3 powers of ten off on average (185% of their mean size), with a mean error of +9.3.", "log₁₀ K of exchange": {"ωB97M-V": 8.8, "PBE0-D3(BJ)": 9.2, "r²SCAN-D4": 8.6, "LC-ωPBE-D3(BJ)": 9.9, "CCSD(T)": 9.4}, "agreement": "The 5 methods agree in sign, and span 1.3, or 15% of ωB97M-V's value. They share the structures and the model of the water, whose errors aren't in that spread.", "in_another_continuum": {"ωB97M-V in C-PCM": 8.8}}], "free_energy's_parts_kJ_per_mol": {"ωB97M-V energy in a vacuum": -39.9, "ωB97M-V SMD solvation": -4.7, "B3LYP-D4 nuclear motion, with spin and symmetry": -5.8, "total with no outer waters": -50.4, "ωB97M-V change to the model with outer waters": 21.2, "total with 12 outer waters": -29.1}, "species": [{"species": "[Ge(C₂O₄)(OH)₃(H₂O)]⁻", "spin": "singlet", "coordination_number": 6, "shape": "distorted octahedral", "opposite_each_other": ["H₂O and OH", "OH and carboxyl O of C₂O₄", "OH and carboxyl O of C₂O₄"], "bonds_to_the_centre": [{"donor": "carboxyl O of C₂O₄", "B3LYP-D4_lengths_Å": [1.96, 1.963], "ωB97M-V_bond_orders": [0.45, 0.45]}, {"donor": "OH", "B3LYP-D4_lengths_Å": [1.822, 1.825, 1.826], "ωB97M-V_bond_orders": [0.68, 0.68, 0.67]}, {"donor": "H₂O", "B3LYP-D4_lengths_Å": [2.307], "ωB97M-V_bond_orders": [0.22]}], "ωB97M-V_charges_e": {"Ge": 1.7, "C₂O₄": -1.33, "H₂O": 0.15, "OH, on average": -0.51}, "most_positive_proton": {"on": "O", "ωB97M-V_charge_e": 0.429, "B3LYP-D4_bond_length_Å": 0.972}, "ωB97M-V_levels_eV": {"highest filled": -10.225, "lowest empty": 0.671}, "ωB97M-V_dipole_D": 11.79, "ωB97M-V_SMD_solvation_energy_kJ_per_mol": -300.6, "CCSD_T1_diagnostic": 0.0154, "B3LYP-D4_zero_point_energy_kJ_per_mol": 240.4, "symmetry_number": 1, "searched": {"relaxations by the learned potential": 440, "constitutions ranked by DFT": 28, "forms that DFT began to relax": 9}, "other_forms": [{"form": "[Ge(C₂O₄)(OH)₃]⁻", "spin": "singlet", "shape": "trigonal bipyramidal", "donors": {"carboxyl O of C₂O₄": 2, "OH": 3}, "free_energy_above_it_with_no_outer_waters_kJ_per_mol": {"ωB97M-V": -12.4, "PBE0-D3(BJ)": -18.2, "r²SCAN-D4": -10.8, "LC-ωPBE-D3(BJ)": -18.4}}], "forms_compared_with_outer_waters": {"about": "Each is from its own search, and as DFT left it. Their free energies are by ωB97M-V and the learned potential's vibrations, and are unsure by about 10 kJ/mol. ", "forms": [{"form": "[Ge(C₂O₄)(OH)₃(H₂O)]⁻", "spin": "singlet", "shape": "octahedral", "donors": {"carboxyl O of C₂O₄": 2, "H₂O": 1, "OH": 3}, "free_energy_kJ_per_mol": 0}, {"form": "[Ge(C₂O₄)(OH)₃]⁻", "spin": "singlet", "shape": "trigonal bipyramidal", "donors": {"carboxyl O of C₂O₄": 2, "OH": 3}, "free_energy_kJ_per_mol": 5}]}, "its_clusters_with_outer_waters": [{"hydrogen_bonds_given_to_the_outer_waters": 5, "hydrogen_bonds_taken_from_them": 7, "ωB97M-V_charge_on_them_e": -0.15, "B3LYP-D4_bonds_to_the_centre_Å": {"carboxyl O of C₂O₄": [1.981, 1.983], "OH": [1.841, 1.846, 1.854], "H₂O": [2.023]}, "ωB97M-V_chemical_potential_less_that_with_no_outer_waters_kJ_per_mol": -8.5}]}, {"species": "C₂H₂O₄", "spin": "singlet", "the_ligands'_movable_protons_are_on": {"carboxyl O": 2}, "most_positive_proton": {"on": "O", "ωB97M-V_charge_e": 0.444, "B3LYP-D4_bond_length_Å": 0.978}, "ωB97M-V_most_negative_donor's_charge_e": -0.55, "ωB97M-V_levels_eV": {"highest filled": -10.83, "lowest empty": 0.26}, "ωB97M-V_dipole_D": 4.28, "ωB97M-V_SMD_solvation_energy_kJ_per_mol": -45.9, "CCSD_T1_diagnostic": 0.0162, "B3LYP-D4_zero_point_energy_kJ_per_mol": 126.8, "symmetry_number": 1, "searched": {"relaxations by the learned potential": 176, "constitutions ranked by DFT": 1, "forms that DFT began to relax": 4}, "its_clusters_with_outer_waters": [{"hydrogen_bonds_given_to_the_outer_waters": 2, "hydrogen_bonds_taken_from_them": 3, "ωB97M-V_charge_on_them_e": 0.19, "ωB97M-V_chemical_potential_less_that_with_no_outer_waters_kJ_per_mol": -1.9}, {"hydrogen_bonds_given_to_the_outer_waters": 2, "hydrogen_bonds_taken_from_them": 2, "ωB97M-V_charge_on_them_e": 0.16, "ωB97M-V_chemical_potential_less_that_with_no_outer_waters_kJ_per_mol": -6.9}, {"hydrogen_bonds_given_to_the_outer_waters": 2, "hydrogen_bonds_taken_from_them": 4, "ωB97M-V_charge_on_them_e": 0.23, "ωB97M-V_chemical_potential_less_that_with_no_outer_waters_kJ_per_mol": -8.8}]}, {"species": "[Ge(C₂O₄)₂(OH)(H₂O)]⁻", "spin": "singlet", "coordination_number": 6, "shape": "octahedral", "opposite_each_other": ["H₂O and carboxyl O of C₂O₄", "OH and carboxyl O of C₂O₄", "carboxyl O of C₂O₄ and carboxyl O of C₂O₄"], "bonds_to_the_centre": [{"donor": "carboxyl O of C₂O₄", "B3LYP-D4_lengths_Å": [1.904, 1.909, 1.919, 1.932], "ωB97M-V_bond_orders": [0.5, 0.51, 0.49, 0.48]}, {"donor": "OH", "B3LYP-D4_lengths_Å": [1.799], "ωB97M-V_bond_orders": [0.72]}, {"donor": "H₂O", "B3LYP-D4_lengths_Å": [2.029], "ωB97M-V_bond_orders": [0.38]}], "ωB97M-V_charges_e": {"Ge": 1.73, "C₂O₄, on average": -1.26, "OH": -0.48, "H₂O": 0.26}, "most_positive_proton": {"on": "O", "ωB97M-V_charge_e": 0.457, "B3LYP-D4_bond_length_Å": 0.974}, "ωB97M-V_levels_eV": {"highest filled": -10.416, "lowest empty": 0.594}, "ωB97M-V_dipole_D": 13.55, "ωB97M-V_SMD_solvation_energy_kJ_per_mol": -289.5, "CCSD_T1_diagnostic": 0.0164, "B3LYP-D4_zero_point_energy_kJ_per_mol": 245.0, "symmetry_number": 0.5, "searched": {"relaxations by the learned potential": 308, "constitutions ranked by DFT": 23, "forms that DFT began to relax": 9}, "other_forms": [{"form": "[Ge(C₂O₄)₂(OH)]⁻", "spin": "singlet", "shape": "trigonal bipyramidal", "donors": {"carboxyl O of C₂O₄": 4, "OH": 1}, "free_energy_above_it_with_no_outer_waters_kJ_per_mol": {"ωB97M-V": 10.9, "PBE0-D3(BJ)": 5.6, "r²SCAN-D4": 14.0, "LC-ωPBE-D3(BJ)": 6.7}}], "B3LYP-D4_harmonic_wavenumbers_cm⁻¹": "46 61 68 93 134 157 181 194 202 223 251 263 281 293 301 326 351 354 368 375 482 484 520 593 595 603 608 657 750 802 807 844 845 906 915 932 1254 1270 1347 1372 1561 1747 1749 1762 1774 3700 3775 3789", "B3LYP-D4_atoms_Å": "Ge 0.000 0.000 0.000; O 1.639 -0.751 0.614; C 2.634 -0.634 -0.221; O 3.760 -1.052 -0.030; C 2.248 0.112 -1.536; O 1.002 0.488 -1.562; O 3.062 0.303 -2.421; O 0.491 1.656 0.865; C -0.338 2.642 0.678; O -0.205 3.769 1.118; C -1.567 2.240 -0.189; O -1.530 0.991 -0.566; O -2.449 3.030 -0.464; O -0.634 -1.575 -0.595; O -0.830 -0.406 1.807; H -1.525 -1.482 -0.966; H -0.938 -1.357 1.990; H -0.414 -0.003 2.591", "its_clusters_with_outer_waters": [{"hydrogen_bonds_given_to_the_outer_waters": 3, "hydrogen_bonds_taken_from_them": 8, "ωB97M-V_charge_on_them_e": -0.09, "B3LYP-D4_bonds_to_the_centre_Å": {"carboxyl O of C₂O₄": [1.929, 1.929, 1.938, 1.942], "OH": [1.814], "H₂O": [1.9]}, "ωB97M-V_chemical_potential_less_that_with_no_outer_waters_kJ_per_mol": -11.2}], "the_first_cluster's_B3LYP-D4_atoms_Å": "Ge 0.000 0.000 0.000; O 1.887 -0.438 0.064; C 2.506 -0.347 -1.076; O 3.689 -0.576 -1.265; C 1.576 0.102 -2.239; O 0.355 0.316 -1.870; O 2.005 0.231 -3.376; O 0.539 1.821 0.404; C -0.426 2.679 0.470; O -0.314 3.840 0.838; C -1.799 2.086 0.048; O -1.737 0.812 -0.210; O -2.803 2.774 -0.016; O -0.584 -1.676 -0.376; O -0.217 -0.203 1.877; H -0.792 -2.188 0.436; H -0.497 -1.118 2.184; H 0.415 0.292 2.568; O -3.800 -2.400 2.267; H -3.928 -1.892 1.424; H -4.293 -3.226 2.143; O 3.283 -0.716 2.510; H 2.781 -0.740 1.667; H 3.174 -1.600 2.895; O -5.256 1.499 -0.832; H -5.005 0.575 -0.626; H -4.450 1.997 -0.586; O 1.687 3.550 2.883; H 1.054 3.797 2.176; H 1.483 4.145 3.621; O 1.109 -3.230 -1.941; H 0.540 -2.673 -1.364; H 1.966 -3.251 -1.490; O 1.300 0.911 3.513; H 1.450 1.865 3.286; H 2.137 0.436 3.298; O 5.552 -0.525 0.865; H 4.905 -0.599 1.600; H 4.977 -0.578 0.074; O -2.670 -2.278 -2.059; H -1.861 -2.083 -1.528; H -2.709 -3.245 -2.111; O -1.133 -2.615 2.182; H -2.125 -2.627 2.293; H -0.770 -3.339 2.713; O 6.722 1.968 0.946; H 7.677 1.807 0.940; H 6.316 1.067 0.915; O -3.990 -0.933 -0.033; H -3.708 -1.510 -0.782; H -3.236 -0.315 0.046; O 0.109 1.087 -5.289; H 0.779 0.785 -4.638; H 0.578 1.097 -6.136"}], "run_times": ["a search by a learned potential (OrbMol-v2, with a cheap continuum), with single points and forces by B3LYP-D4 in C-PCM water in PySCF, 3 runs (19 to 24 atoms): 241 to 665 s each on 16 vCPUs (AMD EPYC, Intel Xeon).", "relaxation of the likeliest forms by B3LYP-D4 in C-PCM water, in PySCF, 3 runs (16 to 21 atoms): 215 to 696 s each on 8 vCPUs (AMD EPYC, Intel Xeon).", "a search by a learned potential (OrbMol-v2, with a cheap continuum), with single points by B3LYP-D4 in C-PCM water in PySCF, 2 runs (3 to 8 atoms): 18 to 63 s each on 8 vCPUs (AMD EPYC).", "relaxation of the likeliest forms by B3LYP-D4 in C-PCM water, in PySCF, 2 runs (3 to 8 atoms): 17 to 76 s each on 4 vCPUs (AMD EPYC).", "vibrations by B3LYP-D4 in C-PCM water, in PySCF, 2 runs (3 to 8 atoms): 5 to 92 s each on 4 vCPUs (AMD EPYC).", "def2-TZVPD single points in PySCF, in four functionals in SMD water, and in ωB97M-V also in C-PCM and a vacuum, 11 runs (3 to 16 atoms): 11 to 725 s each on 4 vCPUs (AMD EPYC, Intel Xeon).", "vibrations by B3LYP-D4 in C-PCM water, in PySCF, 4 runs (13 to 18 atoms): 185 to 412 s each on 16 vCPUs (AMD EPYC, Intel Xeon).", "a search of outer waters by a learned potential (OrbMol-v2, with a cheap continuum), 6 runs (44 to 54 atoms): 692 to 1,060 s each on 32 vCPUs (AMD EPYC).", "relaxation with outer waters by B3LYP-D4 in C-PCM water, in PySCF, 6 runs (44 to 54 atoms): 292 to 1,535 s each on 16 vCPUs (AMD EPYC, Intel Xeon).", "def2-TZVPD single points in PySCF, in three functionals in SMD water, 4 runs (44 to 49 atoms): 649 to 1,296 s each on 16 vCPUs (AMD EPYC, Intel Xeon).", "def2-TZVPD single points in PySCF, in three functionals in SMD water, 2 runs (52 to 54 atoms): 590 to 1,288 s each on 32 vCPUs (AMD EPYC).", "vibrations with outer waters by B3LYP-D4 in C-PCM water, in PySCF, 8 runs (44 to 54 atoms): 1,257 to 2,721 s each on 32 vCPUs (AMD EPYC).", "def2-TZVPD single points in PySCF, in four functionals in SMD water, and in ωB97M-V also in C-PCM and a vacuum, 3 runs (18 atoms): 372 to 494 s each on 8 vCPUs (AMD EPYC)."]}